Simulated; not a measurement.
{"title": "ClF₃ breaking its Cl–F bond, on bare Si(100), with buckled dimers (p(2×2))", "sort": "an etchant's dissociation", "process": "chemical etching, by neutral molecules or atoms in a vacuum, with no ions, light or solvent", "equation": "the surface + ClF₃(g) → ClF (near the surface, with no covalent bond to it) + 2 F (each on 1 Si)", "notation": "A star marks an atom that is bound to the rest of the solid, a dot a dangling bond, and (g) one molecule or atom in the gas.", "surface": "bare Si(100), with buckled dimers (p(2×2)).", "molecules": ["ClF₃, chlorine trifluoride"], "series": [{"series": "A molecule breaks one of its bonds on a bare surface (the surface: bare Si(100), with buckled dimers (p(2×2)))", "what_changes": "the etchant", "here": "ClF₃"}, {"series": "A molecule breaks one of its bonds on a bare surface (the etchant: ClF₃)", "what_changes": "the surface and its site", "here": "bare Si(100), with buckled dimers (p(2×2))"}], "method": {"slab": "The slab was cut from the bulk crystal, with 7 atomic layers and an H-capped back. The lowest 2 layers and their H are held. For this record DFT relaxed all but the 32 held atoms of the slab's 72 (Si₅₆H₁₆), in a periodic cell of 10.87 by 10.87 Å at 90° (1.18 nm²) that is 25 Å high. The cell's sides and the held atoms' places were set beforehand, with our DFT code, another plane-wave PAW code.", "dft": "Plane-wave PAW DFT in VASP 6.6.1, with a cutoff of 500 eV, a 2×2 mesh of k-points shifted from Γ by 0.5 and 0.5 of a step, Gaussian smearing of 0.01 eV and a dipole correction. Each gas is one molecule in a box, at the same cutoff. The PAW datasets are VASP's Cl_h, F_GW_new, H_GW and Si, whose projectors are applied in real space on slabs. Structures were converged on r²SCAN+rVV10's own forces, to 0.03 eV/Å unless a doubt says otherwise, by our optimiser, in which a learned potential only chooses the next point. Each energy is then a single point from a fresh start, with its total moment held at a whole number. Where a closed shell on a slab had orbitals that polarise easily, or a narrow gap, a start with opposed moments was tried too, and a triplet if that won, if the gap was narrow or, in r²SCAN+rVV10, if one atom had filled and empty levels close together. A molecule with a small gap was tried at other total moments. Other methods began from r²SCAN+rVV10's moments, and on a slab kept an open shell's total. The lowest state is given, and that search can miss a lower one. The values in HSE06-D3(BJ), rev-vdW-DF2 and RPBE are such single points on r²SCAN+rVV10's structures, and not those methods' own minima or saddles. RPBE has no dispersion term, so can put a state that dispersion binds, as it does a large adsorbed molecule, far too high. Short launches in RPBE start each run, seed its spins, and print the charges of r²SCAN+rVV10's orbitals, which they then hold still. Their energies and forces, of which VASP can warn, aren't used. HSE06's exact exchange is on VASP's coarser grid (PRECFOCK = Fast), which by an estimate puts about 1% of such cases off by 0.02 to 0.05 eV, or over 10% of a small value.", "search": "Paths were searched with the potential PET-MAD (PET-MAD-S 1.6, learned from r²SCAN without spin), with D3(BJ) added. From 16 choices of reacting atoms it relaxed 80 poses with the bonds half made, tried to climb from 12 of them to saddles, and drove the bonds from 10 other starts, and found 10 paths, repeats included. The choices were of these sorts: with only F drawn to Si; with F drawn to Si and Cl to Si. One of the lowest paths was then tried in DFT. A lower path, or another reaction altogether, may exist. Any barrier between the gas and the path's start wasn't searched for in DFT. Beside those counts, a second search from 28 new starts, with another learned potential, offered DFT no further path. The lowest product was sought from poses of the whole gas, and then by 192 relaxations in another learned potential, with the fragments set down at random sites or as in like cases' products. DFT relaxed 3 of the forms that those searches gave. The times that are listed leave out those searches' runs on the potentials.", "zero_point_terms": "They are harmonic, from the vibrations of 11 atoms at and around the reacting bonds, with all the others held. DFT's are from central differences of 0.03 Å, which soften the turning of an X–H, so that a free H₂'s or HF's reads up to about 200i cm⁻¹. "}, "known_errors": ["This sort of step hasn't been checked against measurements. Where 17 saddles from the same search were set against experiments, mostly for small molecules on silicon and metals, r²SCAN+rVV10's energy from the gas was off by 0.38 eV on average (70% of their mean size), and too low in 16. These checks, and any counts of repeated searches, are from calculations in our DFT code, another code. The quickest 26 of 28 steps that were searched afresh in both codes had the same sort of outcome, though in one a search found only a part of the path. Their r²SCAN+rVV10 barriers and other energies differed by a mean 0.018 eV (under 2%), and by at most 0.05 eV but for two reaction energies (0.13 and 0.28 eV), whose searches probably found different products. The other 2 weren't compared.", "In a random 44 steps with a whole barrier, a harder search from another seed moved that by a mean 0.04 eV (3%), and lowered no highest saddle by over 0.05 eV, but in two it found only a barrier 0.3 or 0.5 eV (5 or 48%) higher. Of eight with a partial or stray path, it lowered one by 1.05 eV (75% of those barriers' mean). Of 11 with no barrier, it gave a saddle in one. ", "Energies are electronic ones, extrapolated to no smearing, with no zero-point, thermal or entropy terms and no spin–orbit coupling. They hold for this slab and coverage, and the slab's size wasn't varied for this case."], "doubts": ["The p(2×2) buckling stands in for the real face's closely related c(4×2).", "Some of these results are doubtful; see the notes after them."], "reacting_bonds": {"mechanism_searched": "One Cl–F bond parts. The halves were drawn towards open atoms of the surface, but are free to end anywhere, or to part further.", "site_and_mechanism": "with F drawn to Si and Cl to Si", "bonds_to_break": ["F75–Cl73"], "pairs_that_the_search_drew_together": ["Si49–F75", "Si50–Cl73"]}, "outcome": "No barrier was found along this path. DFT followed it downhill to the reacted state. It starts 0.26 eV below the reactants apart, with the gas's nearest atom 3.4 Å from one of the surface's. The lowest product found with no other bond of the gas parted is ClF₂ (on 1 Si) + F (on 1 Si), which leaves two unpaired electrons on the surface.", "values": [{"quantity": "barrier from the path's start to its end", "definition": "No saddle was found, in r²SCAN+rVV10. The other methods didn't test that.", "eV": {"r²SCAN+rVV10": 0.0}}, {"quantity": "reaction energy", "definition": "The energy of the path's end less that of the reactants apart. It's negative where the step releases energy. The product is the minimum in which this path ends, and may not be the lowest.", "eV": {"r²SCAN+rVV10": -8.16, "HSE06-D3(BJ)": -8.17, "rev-vdW-DF2": -7.57, "RPBE": -7.1}, "agreement": "The slab's 3 methods with dispersion agree on the sign, and span 0.60 eV, or 7% of r²SCAN+rVV10's value. RPBE, without dispersion, has the same sign as r²SCAN+rVV10.", "zero_point_term_to_add_eV": {"r²SCAN+rVV10": 0.04}}, {"quantity": "reaction energy to the lowest product found, with no further reaction", "definition": "The energy of the same bond's splitting, to the lowest product of a separate search over sites and conformers, which a learned potential proposed and DFT relaxed. No path to that product was calculated. This case's series take this value. In it Cl73 is bonded to F74, F76 and Si49; F75 is bonded to Si50. The path's own product is lower, but has reacted further.", "eV": {"r²SCAN+rVV10": -6.85, "HSE06-D3(BJ)": -6.64, "rev-vdW-DF2": -6.29, "RPBE": -5.65}, "agreement": "The slab's 3 methods with dispersion agree on the sign, and span 0.56 eV, or 8% of r²SCAN+rVV10's value. RPBE, without dispersion, has the same sign as r²SCAN+rVV10."}], "states": {"about": "All of these are r²SCAN+rVV10's, unless a key names another method. An atom's number is its place in the cell, and a bonded neighbour is any atom within about 1.3 times the sum of the covalent radii, which at a saddle can be a mere contact. Energies count from the surface before the step, with any arriving gas far away. A slab's gap and edges are those of the whole thin slab at its k-points, surface states and underside included, so they aren't the material's own. Those points omit Γ, so they can overstate even the slab's gap, and serve only to compare states. Where a molecule has no bound empty level, its LUMO is a state of its box. The dipole is the whole cell's, and is positive where its positive end is on top. Bader's charges are left out where their basins were doubtful, and on a slab with covalent bonds between like atoms, where their signs can mislead. Hirshfeld's are on another scale, and are usually several times smaller. ", "in_order": [{"state": "the surface before the step", "is": "a minimum", "bonded_neighbours_Å": {"Si49": "Si48 2.33, Si41 2.33, Si52 2.34", "Si50": "Si53 2.34, Si42 2.38, Si41 2.38"}, "hirshfeld_charges_e": {"Si49": 0.1, "Si50": -0.08}, "gap_eV": {"r²SCAN+rVV10": 0.44, "HSE06-D3(BJ)": 0.8}, "band_edges_from_the_vacuum_eV": {"r²SCAN+rVV10": {"highest_filled": -5.35, "lowest_empty": -4.91}, "HSE06-D3(BJ)": {"highest_filled": -5.51, "lowest_empty": -4.71}}, "dipole_e_Å": -0.23}, {"state": "the arriving gas", "is": "a molecule of ClF₃", "lengths_Å": {"F75–Cl73": 1.61}, "bonded_neighbours_Å": {"Cl73": "F75 1.61, F74 1.72, F76 1.72", "F75": "Cl73 1.61"}, "hirshfeld_charges_e": {"Cl73": 0.46, "F75": -0.05}, "homo_lumo_gap_eV": {"r²SCAN+rVV10": 3.45, "HSE06-D3(BJ)": 5.15}}, {"state": "the path's start", "is": "no minimum, but the point from which DFT's free relaxation began, as the potential's search placed it", "energy_eV": -0.26, "lengths_Å": {"F75–Cl73": 1.72, "Si49–F75": 3.42, "Si50–Cl73": 3.9}}, {"state": "the path's end", "is": "a minimum", "energy_eV": -8.16, "lengths_Å": {"F75–Cl73": 3.2, "Si49–F75": 3.4, "Si50–Cl73": 3.39}, "bonded_neighbours_Å": {"Si49": "F74 1.63, Si48 2.35, Si41 2.36, Si52 2.42", "Si50": "Si53 2.31, Si42 2.37, Si41 2.38", "Cl73": "F76 1.65", "F75": "Si52 1.61"}, "hirshfeld_charges_e": {"Si49": 0.16, "Si50": -0.07, "Cl73": 0.12, "F75": -0.2}, "gap_eV": {"r²SCAN+rVV10": 0.58, "HSE06-D3(BJ)": 0.94}, "dipole_e_Å": -0.46, "other_bonds_since_the_reactants": "Si49–F74 and Si52–F75 formed, and Cl73–F74 parted"}]}, "structures": {"about": "Positions in Å of the reacting groups and the atoms that hold them, with the vacuum along +z. The minima and saddles are r²SCAN+rVV10's. The slab is periodic in its plane, so two bonded atoms may be printed a cell apart.", "the path's start": "Si41 4.22 6.82 13.76; Si42 6.79 9.37 13.77; Si48 1.34 3.94 13.77; Si49 3.37 4.79 14.51; Si50 5.86 7.73 15.23; Si52 4.96 3.23 15.17; Si53 7.45 6.17 14.52; Cl73 4.38 6.87 18.74; F74 2.65 6.80 18.59; F75 4.47 5.53 17.67; F76 6.10 6.86 18.81", "the path's end": "Si41 4.18 6.76 13.77; Si42 6.81 9.38 13.74; Si48 1.39 3.96 13.75; Si49 3.17 4.96 14.91; Si50 5.85 7.75 15.16; Si52 4.88 3.24 14.94; Si53 7.44 6.20 14.50; Cl73 4.97 5.67 17.69; F74 2.74 5.31 16.45; F75 5.28 2.76 16.42; F76 6.54 5.94 18.10"}, "notes_on_the_results": {"doubts": ["By the path's end, Cl73–F74 parted too. The search didn't ask for that, and the energies include it."]}, "run_times": ["search for the step's paths with the learned potential PET-MAD and D3(BJ) (76 atoms): 1,285 s on 16 vCPUs (AMD EPYC).", "starts for a second search with the learned potential PET-MAD and D3(BJ) (76 atoms): 330 s on 8 vCPUs (AMD EPYC).", "searches for saddles and their ends with a learned potential, and not DFT (76 atoms): 41 s on one shared H100.", "r²SCAN+rVV10 relaxation in VASP, with the learned potential PET-MAD choosing the steps, 5 runs (72 to 76 atoms): 526 to 1,966 s each on 32 vCPUs (AMD EPYC, Intel Xeon).", "r²SCAN+rVV10 single point in VASP, after a rough start in RPBE, 7 runs (72 to 76 atoms): 745 to 1,628 s each on 32 vCPUs (AMD EPYC, Intel Xeon).", "r²SCAN+rVV10 relaxation of a molecule in VASP, with the learned potential PET-MAD choosing the steps (4 atoms): 225 s on 8 vCPUs (Intel Xeon).", "r²SCAN+rVV10 single point of a molecule in VASP, after a rough start in RPBE (4 atoms): 160 s on 8 vCPUs (AMD EPYC).", "r²SCAN+rVV10 search for saddles and their ends in VASP, with the learned potential PET-MAD choosing the steps (76 atoms): 7,735 s on 32 vCPUs (AMD EPYC).", "rev-vdW-DF2 single point in VASP, after a rough start in RPBE, 3 runs (72 to 76 atoms): 560 to 733 s each on 16 vCPUs (AMD EPYC).", "RPBE single point in VASP, after a rough start in RPBE, 3 runs (72 to 76 atoms): 261 to 737 s each on 16 vCPUs (AMD EPYC, Intel Xeon).", "HSE06-D3(BJ) single point in VASP, after a rough start in RPBE, 3 runs (72 to 76 atoms): 569 to 1,023 s each on 32 vCPUs (AMD EPYC, Intel Xeon).", "rev-vdW-DF2 single point of a molecule in VASP, after a rough start in RPBE (4 atoms): 90 s on 8 vCPUs (AMD EPYC).", "RPBE single point of a molecule in VASP, after a rough start in RPBE (4 atoms): 54 s on 8 vCPUs (AMD EPYC).", "HSE06-D3(BJ) single point of a molecule in VASP, after a rough start in RPBE (4 atoms): 32 s on 8 vCPUs (AMD EPYC).", "r²SCAN+rVV10 force constants by finite differences in VASP, 2 runs (72 to 76 atoms): 2,647 to 5,106 s each on 32 vCPUs (AMD EPYC).", "r²SCAN+rVV10 force constants by finite differences in VASP (4 atoms): 661 s on 8 vCPUs (AMD EPYC)."]}